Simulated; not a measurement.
{"formula": "Rb2CoAgH6", "space_group": "P-3m1", "property": "relaxed structure and formation energy", "method": {"name": "r²SCAN", "program": "dft", "known_error": "On compounds other than oxides and halides in our tests, it missed measured formation enthalpies by 0.06 eV per atom and volumes by 1.6% on average. Its competing phases and elements may have used any of our builds. Put on one zero, their energies agreed within 0.13 meV per atom in nine of ten, but about one magnetic run in fifty ended in another state."}, "notes": ["A learned potential took the relaxation's first steps, and DFT finished it. No distortion of lower symmetry was looked for, except any that an order of spins or orbitals brings, so the crystal may be unstable against one.", "The hull is built from a list of measured and predicted phases of these elements, in the same method. Most of those were relaxed by a learned potential and then loosely by DFT, which in a few left the potential's cell as it was.", "In our tests the cohesive energies of 22 transition metals missed by 0.4 eV per atom on average, and a compound carries its elements' errors in proportion.", "The formation energy leaves out zero-point energy, which matters with so much hydrogen.", "Our list of phases has no other structure of this formula, so none was compared.", "The gap in r²SCAN is typically 20 to 30% too narrow, by our tests."], "values": {"formation_energy_eV_per_atom": -0.205, "energy_above_hull_meV_per_atom": 0, "cohesive_energy_eV_per_atom": 2.52, "band_gap_eV": 2.27, "gap_is_direct": false, "least_direct_gap_eV": 2.5, "density_g_per_cm3": 3.77, "volume_Å3_per_atom": 15.14, "magnetic_order": "none", "dimensions_of_bonding": 3, "is_polar": false, "nearest_neighbours_Å": {"Co–H": 1.56, "Ag–H": 2.12, "Rb–H": 2.94}, "neighbours": {"Rb": "9 H (3 at 2.94 and 6 at 2.98 Å)", "Co": "6 H at 1.56 Å and 2 Ag at 2.54 Å (Ag–Co–Ag 180°) [CoH₆ octahedron]", "Ag": "6 H at 2.12 Å and 2 Co at 2.54 Å (Co–Ag–Co 180°)", "H": "1 Co at 1.56 Å, 1 Ag at 2.12 Å and 3 Rb (1 at 2.94 and 2 at 2.98 Å)"}, "shortest_distances_of_other_pairs_Å": {"Rb–Co": 3.6, "Rb–Ag": 3.64}, "lowest_mixture_of_other_formulas": [{"formula": "Rb3Co2H9", "space_group": "R3m", "share_of_atoms": 0.467, "formation_energy_eV_per_atom": -0.221, "structure_is_from": "our own calculations"}, {"formula": "Rb3CoH6", "space_group": "Fm-3m", "share_of_atoms": 0.333, "formation_energy_eV_per_atom": -0.272, "structure_is_from": "Alexandria"}, {"formula": "Ag", "share_of_atoms": 0.1}, {"formula": "H2", "share_of_atoms": 0.1}], "energy_above_that_mixture_meV_per_atom": -11}, "structure": {"cell": {"a": 5.869, "c": 5.076}, "sites": [["Rb", "2d", "1/3", "2/3", 0.2366], ["Co", "1a", 0, 0, 0], ["Ag", "1b", 0, 0, 0.5], ["H", "6i", 0.1277, 0.8723, 0.8298]], "relaxed_in": "r²SCAN", "before_relaxation": {"source": "a guess, made by putting other elements into another crystal's structure, and relaxing or resizing it with learned potentials", "space_group": "P-3m1", "cell": {"a": 5.904, "c": 5.051}, "sites": [["Rb", "2d", "1/3", "2/3", 0.2347], ["Co", "1a", 0, 0, 0], ["Ag", "1b", 0, 0, 0.5], ["H", "6i", 0.1264, 0.8736, 0.8276]]}}, "notes_on_the_results": {"notes": ["Through its 6 H, Co shares faces with 2 Ag. Through its 6 H, Ag shares faces with 2 Co. That count leaves out Rb.", "The formation energy is relative to bcc Rb, ferromagnetic fcc Co (lower in r²SCAN than its usual form), fcc Ag and H₂ molecules.", "The relaxed crystal is itself among the listed phases, one built by analogy with a form of Rb₂LiCoH₆.", "No moments survive from a start with parallel spins.", "The band gap is indirect, from Γ to L. The least direct gap lies at L."]}, "run_times": {"relaxation_and_ground_state": ["The learned potential PET-OMat, first guess at the structure, which DFT may not use (10 atoms): 14 s on 4 vCPUs (Intel Xeon).", "r²SCAN single point, 2 runs (10 atoms): 8 s (80 k-points, spin-polarised) and 11 s (384 k-points) on 4 vCPUs (AMD EPYC).", "r²SCAN relaxation (10 atoms, 80 k-points, 6 steps): 6 s on 4 vCPUs (AMD EPYC).", "r²SCAN single point with band energies, 2 runs (10 atoms, 80 k-points): 4 s (bands at 16 k-points) and 5 s (bands at 51 k-points) on 4 vCPUs (AMD EPYC).", "Together these used 3.2 vCPU-minutes."]}}